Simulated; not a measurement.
{"formula": "Sr2LaTaO6", "space_group": "C2/m", "property": "Bader charges", "method": {"name": "r²SCAN, with Bader's analysis of the density", "program": "our DFT code", "known_error": "In our tests on over 100 crystals, our DFT code's and VASP's mean charges of an element differed by 0.01 e in the median, and by about 0.3 e at most, in perchlorates, where our DFT code's match a calculation with all the electrons."}, "notes": ["A Bader charge is not an oxidation state: in a salt it's usually smaller, and in an alloy it also counts how the atoms share the space.", "Our own script averages the atoms' charges, and gives any maximum of the density on a bond between two like atoms of a non-metal or metalloid to those atoms.", "The values leave out spin–orbit coupling.", "The remaining notes are on the crystal's structure and ground state.", "In a wide-gap oxide of Ti, V, Nb, Ta, Mo or W, the gap in r²SCAN is typically 0 to 15% below the measured edge of absorption, by our tests."], "values": {"mean_charges_e": {"Sr": 1.62, "La": 2.1, "Ta": 3.01, "O": -1.39}, "mean_basin_volumes_Å3": {"Sr": 17.4, "La": 18.1, "Ta": 9.0, "O": 15.0}}, "structure": {"cell": {"a": 10.2, "b": 5.972, "c": 6.017, "beta": 124.05}, "sites": [["Sr", "4i", 0.2455, 0, 0.7243], ["La", "2a", 0, 0, 0], ["Ta", "2d", 0, 0.5, 0.5], ["O", "4i", 0.278, 0, 0.1702], ["O", "8j", 0.0625, 0.2662, 0.3388]], "relaxed_in": "r²SCAN", "starting_structure": "a calculated one from the Alexandria database"}, "ground_state": {"method": "r²SCAN", "program": "our DFT code", "energy_above_hull_meV_per_atom": 22, "magnetic_order": "none"}, "notes_on_the_results": {"notes": ["The remaining notes are on the crystal's structure and ground state.", "Another structure of this formula, one built by analogy with a form of Sr₂NdTaO₆, in space group P2_1/c, lies 16 meV per atom below the crystal."]}, "run_times": {"this_property": ["Our DFT code, r²SCAN single point with Bader charges (10 atoms, 288 k-points): 17 s on 4 vCPUs (AMD EPYC)."]}}